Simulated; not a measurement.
{"formula": "Ca2MnInO5", "space_group": "P2_1", "property": "magnetic ground state among collinear orders", "method": {"name": "r²SCAN+U (U = 1.7 eV on Mn)", "program": "dft", "known_error": "On oxides and halides with a U in our tests, it told rightly whether a magnet has a net moment or is an antiferromagnet in 158 of 184, missed measured ordered moments by 0.3 μB on average, and gave an order to 10 of 11 that really have none. Its competing phases and elements may have used any of our builds. Put on one zero, their energies agreed within 0.13 meV per atom in nine of ten, but about one magnetic run in fifty ended in another state."}, "notes": ["The moments are spins alone, and a site's is that within a sphere whose radius is about 0.4 of its atom's shortest bond.", "A label such as O3 counts that element's sites, in the structure's order.", "In our tests on oxides, the gap in r²SCAN with a U missed measured ones by 0.5 eV on average, and was about as often too wide as too narrow."], "caution": "Some of these results are doubtful; see the notes after them.", "values": {"magnetic_order": "antiferromagnetic", "kind_of_order_is_decided_in_this_method": true, "net_moment_μB_per_formula_unit": 0.0, "site_moments_μB": {"Mn": [3.22, -3.22], "O3": [0.03, -0.03]}}, "structure": {"cell": {"a": 3.274, "b": 10.751, "c": 6.612, "beta": 103.91}, "sites": [["Ca", "2a", 0.0482, 0, 0.1735], ["Ca", "2a", 0.1577, 0.6221, 0.2963], ["Mn", "2a", 0.4354, 0.7708, 0.9412], ["In", "2a", 0.2451, 0.3524, 0.4401], ["O", "2a", 0.0695, 0.3754, 0.1117], ["O", "2a", 0.2495, 0.9903, 0.5314], ["O", "2a", 0.2901, 0.7238, 0.6418], ["O", "2a", 0.4261, 0.3167, 0.7672], ["O", "2a", 0.4506, 0.1033, 0.9795]], "relaxed_in": "r²SCAN+U (U = 1.7 eV on Mn)", "starting_structure": "a calculated one from the Alexandria database"}, "ground_state": {"method": "r²SCAN+U", "program": "dft", "energy_above_hull_meV_per_atom": 81}, "notes_on_the_results": {"notes": ["By their coarse meshes of k-points, the list's energies can be several meV off.", "The crystal's relaxation began in space group Cmc2_1 with 18 atoms in the primitive cell, and didn't keep that symmetry.", "Spins are opposed in all of the Mn–Mn pairs at 3.27 Å.", "This is the lowest state found from ten collinear starts. The list's distances and energies, per Mn, are from rougher runs with fewer k-points, on the structure relaxed from parallel spins. With the two compared states relaxed and with the full k-points, this state lies 39 meV per Mn below parallel spins. The list leaves out further states, from +0.7 up.", "The electrons with a U may settle in several states, and this is the lowest that a search found in this cell."]}}